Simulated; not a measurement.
{"formula": "ScCrAsO6", "space_group": "P4_2nm", "property": "electric field gradients and quadrupole couplings", "method": {"name": "r²SCAN+U (U = 1 eV on Cr)", "program": "dft", "known_error": "In our tests on 74 crystals, none a known magnet or with a U, 83 quadrupole couplings lay typically 10% from the measured ones, but small ones can be far off, and in four salts with nearly degenerate d orbitals Fe's Mössbauer splittings were mostly 1.6 to 3 times too large."}, "notes": ["The gradients are for atoms at rest. Vzz is the tensor's principal value of largest size. A coupling is the size of eQVzz/h, for the isotope's tabulated quadrupole moment Q (Stone, IAEA, INDC(NDS)-0833, 2021). A site's number counts its element's sites in the structure's order.", "The gradients are those of the magnetic state, whose order, uneven filling of the orbitals or slight distortion can give a site a gradient or an asymmetry that the structure's symmetry forbids. Where it makes a site's atoms differ, the largest is given. An NQR line leaves out the hyperfine field of that order, which would split it.", "The remaining notes are on the crystal's structure and ground state.", "r²SCAN+U can choose the wrong magnetic order, or give one to a crystal that really has none."], "caution": "Some of these results are doubtful; see the notes after them.", "structure": {"cell": {"a": 4.52, "c": 8.909}, "sites": [["Sc", "2a", 0, 0, 0], ["Cr", "2a", 0, 0, 0.3289], ["As", "2a", 0, 0, 0.6628], ["O", "4c", 0.1802, 0.1802, 0.5027], ["O", "4c", 0.2007, 0.2007, 0.8146], ["O", "4c", 0.2135, 0.2135, 0.1725]], "relaxed_in": "r²SCAN+U (U = 1 eV on Cr)", "starting_structure": "a calculated one from the Alexandria database"}, "values": {"sites": {"Sc": {"Vzz_1e21_V_per_m2": 2.38, "asymmetry": 0.52, "isotope": "45Sc", "quadrupole_coupling_size_MHz": 12.6, "highest_NQR_line_MHz": 2.63}, "Cr": {"Vzz_1e21_V_per_m2": -9.01, "asymmetry": 0.16, "isotope": "53Cr", "quadrupole_coupling_size_MHz": 32.7, "highest_NQR_line_MHz": 16.4}, "As": {"Vzz_1e21_V_per_m2": 0.77, "asymmetry": 0.87, "Vzz_axis": "at right angles to c", "isotope": "75As", "quadrupole_coupling_size_MHz": 5.78, "highest_NQR_line_MHz": 3.23}, "O1": {"Vzz_1e21_V_per_m2": 9.92, "asymmetry": 0.58, "isotope": "17O", "quadrupole_coupling_size_MHz": 6.14, "highest_NQR_line_MHz": 1.74}, "O2": {"Vzz_1e21_V_per_m2": 10.8, "asymmetry": 0.19, "isotope": "17O", "quadrupole_coupling_size_MHz": 6.69, "highest_NQR_line_MHz": 1.99}, "O3": {"Vzz_1e21_V_per_m2": 11.9, "asymmetry": 0.43, "isotope": "17O", "quadrupole_coupling_size_MHz": 7.34, "highest_NQR_line_MHz": 2.13}}}, "ground_state": {"method": "r²SCAN+U", "program": "dft", "energy_above_hull_meV_per_atom": 135, "magnetic_order": "ferromagnetic"}, "notes_on_the_results": {"notes": ["By Löwdin's projections, As's p orbital along the axis of Vzz holds 0.66 electrons, and the two across it 0.66 each on average. These counts move charge from anions to cations, so they compare only between sites with like neighbours, and to about 0.03 electron. In our tests an imbalance of under 0.2 electron followed the gradient poorly.", "Where the asymmetry is near 1, Vzz's sign and axis say little.", "The remaining notes are on the crystal's structure and ground state.", "The electrons with a U may settle in several states, and this is the lowest that a search found in this cell.", "In our tests on oxides of tetravalent or pentavalent Cr, so narrow a gap in r²SCAN with a U was typically a quarter of HSE06's. So it may be several times too narrow, though the only one that we could set against measurement was too wide."]}, "run_times": {"this_property": ["r²SCAN+U single point with electric field gradients (18 atoms, 256 k-points, spin-polarised): 12 s on 16 vCPUs (AMD EPYC).", "r²SCAN+U single point (18 atoms, 256 k-points, spin-polarised): 30 s on 16 vCPUs (AMD EPYC).", "Together these used 11 vCPU-minutes."]}}